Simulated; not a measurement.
{"formula": "Sr2MgPtO6", "space_group": "R-3", "property": "optical response and colour of a metal", "method": {"name": "r²SCAN", "program": "dft", "known_error": "In our tests on 21 metals, its reflectance near 633 nm missed the measured one by 4 percentage points in the median, but by 19 to 28 in copper, TiN and AuAl₂, and in an earlier test by 38 in VN."}, "notes": ["The spectrum is that of independent particles, without local fields or spin–orbit coupling. The free electrons' damping isn't calculated, but taken as 0.1 eV. The transitions between bands are smeared by 0.1 eV, and their lifetimes, which would smooth peaks and dips, are left out.", "A reflectance is a flat surface's at normal incidence, and the colour is that of its mirror reflection in daylight. They and ε are means over polarisations. The film is free-standing and has that mean ε, and the sunlight is AM1.5G. The sphere is far smaller than the wavelength, and a value for a range is a mean over photon energy. The dip is the lowest clear local minimum from 390 to 750 nm, and its place is only rough.", "These are the figures of the magnetic order that is given, and can change much with that order. The plasma energy and colour can be far off if the moments are false.", "The lowest plasmon is taken as the first energy at which ε₁ rises through zero with an ε₂ under 2, or under 5 if that zero is sharp. The strongest peak of energy loss can lie far higher. Over 8 eV ε₁ often grazes zero, so the plasmon can be many eV wide, and another zero could have counted. Its energy hasn't been tested against measurement.", "The remaining notes are on the crystal's structure and ground state.", "Without a U, r²SCAN can turn an insulating oxide or halide with moments into a metal.", "The magnetic orders were compared without spin–orbit coupling, which is strong on Pt, and can change which is lowest.", "r²SCAN can give a metal moments that are too large, or that the real one lacks, and can choose the wrong order."], "caution": "The crystal's structure or ground state is in some doubt; see the notes after the results.", "values": {"unscreened_plasma_energy_of_free_electrons_eV": 1.83, "polarisation_of_plasmon_and_onset": "none, as they are those of the mean ε", "lowest_plasmon_eV": 11.26, "interband_onset_eV": null, "reflectance_percent": {"450 nm": 7, "550 nm": 6, "633 nm": 9, "650 nm": 11}, "permittivity_at_633_nm": {"ε1": 1.1, "ε2": 1.6}, "dip_in_reflectance": {"wavelength_nm": 490, "reflectance_percent": 5}, "interband_ε2": {"0.5 eV": 5.9, "0.75 eV": 3.3, "1 eV": 6.3, "1.25 eV": 6.5, "1.5 eV": 4.3, "2 eV": 1.5, "3 eV": 0.19, "5 eV": 4.1}, "colour_CIELAB": {"L*": 30, "a*": 8, "b*": 0, "C*": 8}, "sunlight_absorbed_by_an_opaque_piece_percent": 78, "daylight_through_a_10_nm_film_percent": 87, "width_of_hyperbolic_range_eV": 0.0, "absorption_of_a_small_sphere_in_water_um2_per_um3": {"400 to 700 nm": 7.8, "700 to 1350 nm": 18}, "mean_interband_ε2_from_800_to_2500_nm": 5.1}, "structure": {"cell": {"a": 5.608, "c": 13.559}, "sites": [["Sr", "6c", 0, 0, 0.25], ["Mg", "3a", 0, 0, 0], ["Pt", "3b", 0, 0, 0.5], ["O", "18f", 0.0088, 0.4626, 0.2485]], "relaxed_in": "r²SCAN", "starting_structure": "a calculated one from the Open Quantum Materials Database"}, "ground_state": {"method": "r²SCAN", "program": "dft", "energy_above_hull_meV_per_atom": 0, "magnetic_order": "ferromagnetic", "kind_of_order_is_decided_in_this_method": false}, "notes_on_the_results": {"notes": ["The free electrons' plasma energy is 1.83 eV (1.8 across c and 1.9 along c). The mean ε₁ first rises through zero at 0.80 eV, but with an ε₂ of 4.2 that is too damped to count as a plasmon. With such a loss a zero counts only if its width is under a fifth of its energy, and this one's width is 0.31 eV. The lowest zero that is sharp, or has little loss, is the plasmon at 11.26 eV.", "Up to 8 eV, the mean ε₂ of the transitions between bands has local peaks of 6.6 at 1.2 eV, 4.3 at 5.2 eV and 5.1 at 6.8 eV. It is already over 1 at 0.3 eV, the lowest energy that is looked at, so no onset is given. But it falls under 1 higher up. Counting only energies below 5 eV, it stays there longest from 2.41 eV, and that stretch ends at 3.90 eV. A clear window, in which it stays under 1 just above the plasmon, is looked for only where the plasmon lies under 5 eV.", "At 633 nm, depending on the polarisation, it reflects 10% across c and 7% along c, a contrast of 3 points.", "Between 0.5 and 5 eV, a small sphere of it in water absorbs with its most prominent peak at 1.60 eV, where its cross-section for each volume is 27 μm² per μm³ and ε is −0.46 + 3.7i for the polarisation that absorbs most. The sphere's plasmon needs ε₁ near −3.5 and a small ε₂.", "From 1.04 eV to 1.38 eV, ε₁ is negative for one polarisation and positive for another. But to count as hyperbolic it has to be larger in size than ε₂ in both, and no such range is 0.05 eV wide. Within that stretch it comes nearest at 1.12 eV, where ε is 2.5 + 7.0i across c and −0.63 + 6.3i along c.", "The remaining notes are on the crystal's structure and ground state.", "The magnetic order is undecided, since the lowest states are too close to rank with confidence.", "By the formula's charges, its Pt has four 5d electrons, and in an octahedron spin–orbit coupling usually leaves such an ion with no moment (J = 0). So the real crystal may well have no moments on Pt, and no order of them. In our tests K₂OsBr₆ and Ba₂YIrO₆ kept their moments even with the coupling, though both are really non-magnetic (Warzanowski et al., doi:10.1103/PhysRevB.108.125120, 2023; and Hammerath et al., arXiv:1707.06027, 2017)."]}, "run_times": {"this_property": ["r²SCAN single point with independent-particle optics (10 atoms, 784 k-points, 55 empty bands, spin-polarised): 10 min on 16 vCPUs (AMD EPYC)."]}}